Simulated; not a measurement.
{"formula": "Sr4GeTeBr2", "space_group": "P2/m", "property": "band gap", "method": {"name": "HSE06, without phonons or spin–orbit coupling, but for the values that name the coupling", "program": "dft", "known_error": "In our tests on 27 semiconductors to which it gave under 1 eV, HSE06 missed the measured gap by 0.2 eV on average."}, "notes": ["The change that spin–orbit coupling makes to the gap is from HSE06 made self-consistent with it."], "values": {"band_gap_eV": 0.53, "gap_type": "direct", "valence_top_at": "Γ", "conduction_bottom_at": "Γ", "least_direct_gap_eV": 0.53, "band_gap_with_spin_orbit_eV": 0.53, "least_direct_gap_with_spin_orbit_eV": 0.53}, "structure": {"cell": {"a": 7.811, "b": 4.662, "c": 8.161, "beta": 110.23}, "sites": [["Sr", "2m", 0.2263, 0, 0.7666], ["Sr", "2n", 0.2211, 0.5, 0.2223], ["Ge", "1a", 0, 0, 0], ["Te", "1f", 0, 0.5, 0.5], ["Br", "1e", 0.5, 0.5, 0], ["Br", "1g", 0.5, 0, 0.5]], "relaxed_in": "r²SCAN+rVV10", "starting_structure": "a calculated one from the Alexandria database"}, "ground_state": {"method": "r²SCAN+rVV10", "program": "dft", "energy_above_hull_meV_per_atom": 36, "band_gap_eV": 0.22, "band_gap_with_spin_orbit_eV": 0.22, "magnetic_order": "none"}, "notes_on_the_results": {"notes": ["The coupling changes the ground state's gap by at most a third, and on average narrows its direct gaps by under a third of the least one, so the bands are taken not to be inverted by it."]}, "run_times": {"this_property": ["HSE06 single point with band energies, 6 runs (8 atoms): from 11 s (18 k-points, bands at 5 k-points) to 25 s (54 k-points, bands at 5 k-points) on 16 vCPUs (Intel Xeon), summing to 1.9 min.", "HSE06+SOC single point (8 atoms, 45 k-points): 1.9 min on 16 vCPUs (Intel Xeon).", "HSE06+SOC single point with band energies (8 atoms, 45 k-points, bands at 7 k-points): 2.9 min on 16 vCPUs (Intel Xeon).", "Together these used 1.8 vCPU-hours."]}}